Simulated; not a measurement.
{"formula": "Ba3Ta2Se9", "space_group": "P2_1/c", "property": "the band gap in the modified Becke–Johnson potential, a semilocal stand-in for a hybrid", "method": {"name": "the mBJ potential, starting from the crystal as relaxed in r²SCAN+rVV10", "program": "VASP 6.6.1", "run_in": "mBJ", "in_general": "Tran and Blaha's potential (2009) is made for gaps. It is self-consistent on the ground state's structure and magnetic order, without spin–orbit coupling. In our tests against measured gaps, it erred by 0.2 eV without bias for 29 common s–p semiconductors, where r²SCAN was 0.55 too low. mBJ averaged 0.7 too low for wide-gap insulators, 0.4 for empty d shells and 1.3 for copper(I). Open d shells can be far off. VASP gives the potential and its levels, and our own scripts find the band edges.", "caveats": ["The authors of mBJ fitted its two parameters to the measured band gaps of 23 solids, and this crystal may have been among them."]}, "values": {"band_gap_in_mBJ_in_eV": 1.66, "excess_of_the_least_direct_gap_over_the_band_gap_in_mBJ_in_eV": 0}, "structure": {"cell": {"a": 7.366, "b": 12.394, "c": 17.605, "beta": 97.38}, "sites": [["Ba", "4e", 0.2381, 0.0871, 0.0848], ["Ba", "4e", 0.2475, 0.0638, 0.4175], ["Ba", "4e", 0.2505, 0.7477, 0.7472], ["Ta", "4e", 0.2163, 0.0624, 0.8508], ["Ta", "4e", 0.2757, 0.0682, 0.6527], ["Se", "4e", -0.0006, 0.0232, 0.2501], ["Se", "4e", 0.0073, 0.652, 0.5808], ["Se", "4e", 0.0084, 0.1932, 0.6175], ["Se", "4e", 0.195, 0.5841, 0.0703], ["Se", "4e", 0.2467, 0.2304, 0.7553], ["Se", "4e", 0.3185, 0.5787, 0.4385], ["Se", "4e", 0.4624, 0.21, 0.8798], ["Se", "4e", 0.4954, 0.5136, 0.2566], ["Se", "4e", 0.4897, 0.1611, 0.5816]], "relaxed_in": "r²SCAN+rVV10", "starting_structure": "a measured one from the Crystallography Open Database"}, "notes_on_the_results": {"notes": ["Band gap in mBJ, by VASP, on the structure that r²SCAN+rVV10 gave: 1.66 eV, direct, at Γ.", "The potential's strength c, which follows from the cell's mean of |∇ρ|/ρ, is 1.24. Becke and Johnson's own potential has c = 1.", "Band gap in r²SCAN+rVV10 itself, by our DFT code in the ground state: 1.51 eV, direct, at Γ."]}, "run_times": {"this_calculation": ["VASP, mBJ ground state and band-edge search (56 atoms, 6 k-points): 44 min on 60 vCPUs (AMD EPYC)."]}}